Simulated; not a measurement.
{"formula": "Ti2Au3", "space_group": "P4/nmm", "property": "Mössbauer parameters", "of": {"nucleus": "197Au"}, "method": {"name": "r²SCAN", "program": "dft", "known_error": "Those of linear gold(I) were 11 to 38% too small, and those of square-planar gold(III) up to 1.9 mm/s off, most of all where the measured one is near zero. These runs use the DFT code's usual PAW data, as the ground state did."}, "notes": ["The hyperfine field rests on the calculated magnetic order, leaves out its orbital and dipolar parts, which can be as large, and isn't given as a value. It has hardly been tested at this nucleus, and may be several times off.", "Spin–orbit coupling is left out, which can move the gradients at and beside Au. In our tests it moved some heavy elements' by next to nothing, and Bi's in Bi₂Se₃ by over half.", "The gradients are those of the magnetic state, whose order, uneven filling of the orbitals or slight distortion can give a site a gradient or an asymmetry that the structure's symmetry forbids.", "The line was fitted to shifts from −1.47 to +2.45 mm/s, so one outside that range may be further off.", "The remaining notes are on the crystal's structure and ground state.", "r²SCAN can give a metal moments that are too large, or that the real one lacks, and can choose the wrong order."], "caution": "The crystal's structure or ground state is in some doubt; see the notes after the results.", "structure": {"origin_choice": 2, "cell": {"a": 3.39, "c": 14.664}, "sites": [["Ti", "2c", 0.25, 0.25, 0.056], ["Ti", "2c", 0.25, 0.25, 0.6486], ["Au", "2c", 0.25, 0.25, 0.2549], ["Au", "2c", 0.25, 0.25, 0.4487], ["Au", "2c", 0.25, 0.25, 0.8525]], "relaxed_in": "r²SCAN", "starting_structure": "a guess, made by putting other elements into another crystal's structure, and relaxing or resizing it with learned potentials"}, "values": {"sites": {"Au1": {"isomer_shift_mm_per_s": null, "quadrupole_splitting_mm_per_s": -0.83, "Vzz_1e21_V_per_m2": -7.83, "asymmetry": 0, "Vzz_axis": "along c (along its bonds to Au and Ti)", "contact_hyperfine_field_T": null}, "Au2": {"isomer_shift_mm_per_s": null, "quadrupole_splitting_mm_per_s": -1.03, "Vzz_1e21_V_per_m2": -9.72, "asymmetry": 0, "Vzz_axis": "along c (along its bonds to Au and Ti)", "contact_hyperfine_field_T": null}, "Au3": {"isomer_shift_mm_per_s": null, "quadrupole_splitting_mm_per_s": -2.21, "Vzz_1e21_V_per_m2": -20.8, "asymmetry": 0, "Vzz_axis": "along c (towards a neighbouring Ti)", "contact_hyperfine_field_T": null}}}, "ground_state": {"method": "r²SCAN", "program": "dft", "energy_above_hull_meV_per_atom": 8, "magnetic_order": "antiferromagnetic"}, "notes_on_the_results": {"notes": ["The parameters are for atoms at rest. Velocities are for the γ ray of 77.3 keV. The splitting has the sign of eQVzz, for the ground level's tabulated quadrupole moment Q of +547 mb (Stone, IAEA, INDC(NDS)-0833, 2021). A site's number counts its element's sites in the structure's order.", "At Au1 the isomer shift comes out as +3.75 mm/s.", "At Au1 the calculation gives a contact hyperfine field of size 19.8 T.", "At Au2 the isomer shift comes out as +3.67 mm/s.", "At Au2 the calculation gives a contact hyperfine field of size 18.1 T.", "At Au3 the isomer shift comes out as +4.55 mm/s.", "At Au3 the calculation gives a contact hyperfine field of size 3.6 T.", "By Löwdin's projections in the DFT code, Au1's d orbitals hold 9.62 electrons, and dxy + dx²−y² − (dxz + dyz)/2 − dz² is +0.04, with z along the axis of Vzz; Au2's d orbitals hold 9.61 electrons, and dxy + dx²−y² − (dxz + dyz)/2 − dz² is +0.04, with z along the axis of Vzz; Au3's d orbitals hold 9.59 electrons, and dxy + dx²−y² − (dxz + dyz)/2 − dz² is +0.04, with z along the axis of Vzz. These counts move charge from anions to cations, so they compare only between sites with like neighbours, and to about 0.03 electron. A positive imbalance makes Vzz more positive, but uneven p orbitals, which aren't counted, often outweigh it.", "The isomer shift is against a source in Pt, from the density at the nucleus by a straight line that is fitted to the measured shifts of 12 sites. It misses those by nearly a fifth of their range, so the shift isn't given as a value.", "The remaining notes are on the crystal's structure and ground state.", "Learned potentials relaxed some other structures of this formula and put them higher, and DFT didn't calculate them, so one may still be lower."]}, "run_times": {"this_property": ["r²SCAN single point with electric field gradients (20 atoms, 676 k-points, spin-polarised): 2.8 min on 16 vCPUs (Intel Xeon).", "r²SCAN single point with electric field gradients on a coarser k-mesh as a check (20 atoms, 256 k-points, spin-polarised): 3.6 min on 4 vCPUs (Intel Xeon).", "r²SCAN single point (20 atoms, 256 k-points, spin-polarised): 55 s on 16 vCPUs (AMD EPYC).", "Together these used 74 vCPU-minutes."]}}